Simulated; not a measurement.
{"formula": "Co2Ni5", "space_group": "C2/c", "property": "Bader charges", "method": {"name": "r²SCAN, with Bader's analysis of the density", "program": "our DFT code", "known_error": "In our tests on over 100 crystals, our DFT code's and VASP's mean charges of an element differed by 0.01 e in the median, and by about 0.3 e at most, in perchlorates, where our DFT code's match a calculation with all the electrons."}, "notes": ["A Bader charge is not an oxidation state: in a salt it's usually smaller, and in an alloy it also counts how the atoms share the space.", "Our own script averages the atoms' charges, and gives any maximum of the density on a bond between two like atoms of a non-metal or metalloid to those atoms.", "Electrons between the atoms, as in an electride, count as an atom's unless the density has a maximum there.", "The remaining notes are on the crystal's structure and ground state.", "r²SCAN puts the magnetic metals Cr, Fe and Co too low in energy beside many of their compounds, so one that has been made can seem unstable, most of all where that element is among its competing phases.", "r²SCAN can give a metal moments that are too large, or that the real one lacks, and can choose the wrong order."], "values": {"mean_charges_e": {"Co": 0.18, "Ni": -0.07}, "mean_basin_volumes_Å3": {"Co": 10.3, "Ni": 10.7}}, "structure": {"cell": {"a": 10.898, "b": 4.296, "c": 6.332, "beta": 93.09}, "sites": [["Co", "8f", 0.0707, 0.161, 0.1068], ["Ni", "4e", 0, 0.6614, 0.25], ["Ni", "8f", 0.1415, 0.337, 0.4649], ["Ni", "8f", 0.2142, 0.1643, 0.8217]], "relaxed_in": "r²SCAN", "starting_structure": "a calculated one from the Alexandria database"}, "ground_state": {"method": "r²SCAN", "program": "our DFT code", "energy_above_hull_meV_per_atom": 30, "magnetic_order": "ferromagnetic"}, "run_times": {"this_property": ["Our DFT code, r²SCAN single point with Bader charges (14 atoms, 600 k-points, spin-polarised): 87 s on 16 vCPUs (AMD EPYC)."]}}